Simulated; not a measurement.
{"material": "amorphous HfSiO₄", "defect": "Re in place of Hf", "method": "These results are calculated by density functional theory, in the hybrid HSE06 unless a key names another functional. The film is modelled by 6 periodic cells, with no surface, which were chosen from 8 for a low energy, a wide gap and few dangling bonds. First the learned potential PET-MAD-S 1.6 quenched them from the melt at about 70 K/ps, with springs to keep hot anions from pairing. r²SCAN then aged each by keeping whichever of over 100 local disturbances lowered it, and r²SCAN+rVV10 relaxed it to zero stress. Plain r²SCAN then relaxed its atoms once more. Each site is a random Hf atom of a cell. The film only relaxes about the defect, and isn't melted or annealed with it, so an impurity that was there during growth may be bonded otherwise. Our plane-wave PAW DFT code relaxed each charge at fixed volume and spin, first in r²SCAN (500 eV) from distorted starts and from the neighbouring charges' structures, and then in HSE06 (450 eV) from the best of those, at Γ. Spin–orbit coupling and zero-point motion are left out. Charged cells have Kumagai and Oba's correction, and vertical levels that of Gake et al., both in our own code, with the film's dielectric constants from perturbation theory in r²SCAN, at Γ in one to three of its cells.", "known_error": "In our tests, mostly on vacancies, H and main-group guests in oxides and nitrides, a site's thermodynamic level in HSE06 moved by 0.05 eV in VASP at the same structures (root mean square), by 0.2 in a cell four times as large, and by 0.2 with 60% more starts, which moved a mean of six sites by 0.1. Most hardly moved, and a few by 1 eV or more. Those starts moved HSE06's vertical levels by 0.4 eV, and formation energies in both HSE06 and r²SCAN by 0.2, apart from two sites in Si₃N₄. Where we compared them, HSE06's gaps of such cells lay from about 1.5 eV under measured ones (SiO₂ and AlN) to about 1 over (Nb₂O₅), so whether a level near an edge is in a real film's gap isn't settled.", "check_against_measurements": "In HSE06, eleven vertical levels in amorphous oxides were 0.9 eV from measured absorption, photoemission and detrapping energies (root mean square), which misses our bar of 0.6, though an absorption also has the attraction that these leave out. The error in a change was 1.2 eV, against 2.1 for predicting none. HSE06's thermodynamic levels in two silicate glasses failed against redox potentials in melts: under 80% of pairs were in order, and changes were worse than predicting none. A melt compensates each charge and these cells don't, and the errors follow the defect's charge, by about 1 eV for each unit.", "definitions": "A level is the Fermi level at which two relaxed charges are equal in energy, whatever barrier lies between them. A vertical level keeps the atoms of its first charge, and has no attraction between electron and hole. Each method's edges are its own highest filled and lowest empty levels of the same cell with nothing added. They can be tail states, and they and the film's own traps can lie on the miscoordinated atoms that a fast quench leaves. U is the level at which a charge gains an electron less that at which it loses one. It is given only at sites where every carrier is on or beside the defect, and the spin on the Re changes in both steps with no bond between anions made or broken, so its mean needn't be the difference of the mean levels. A carrier counts as spread if under about half of it lies in a sphere of 15 atoms' volume. So small a cell can't hold a shallow, hydrogen-like state. A state with no unpaired electron is spin-restricted. Each method has its own state of each charge, which is the lowest that it found, except that one with a spread carrier has to be 0.7 eV lower to count, and one with a carrier trapped elsewhere 0.5 eV. Charges that weren't tried can be lower, as the film itself can trap further carriers. A bond is any contact within 0.45 Å of the covalent radii's sum that no third atom bridges at over 80°. Formation energies have the Fermi level at the method's own valence edge, and exchange atoms with hcp Re and hcp Hf. They leave out what the glass itself gained, where undoing the defect shows a gain. If the Re held all the change, its formal valence would be the charge plus 4. An atom's spin or share is that in its Voronoi cell.", "charges_tried": ["+3", "+2", "+1", "0", "−1"], "site": "2 of 6", "place_angstrom": [6.29, 4.38, 2.33], "bonds_of_the_Hf_that_was_there_in_r2scan": "O at 1.91, O at 1.94, O at 2.04, O at 2.21, O at 2.24, O at 2.58 Å", "the_host_cells_atoms_by_number_of_bonds_in_r2scan": {"Hf": {"5": 3, "6": 8, "7": 5, "8": 2}, "O": {"2": 35, "3": 32, "4": 5}, "Si": {"4": 18}}, "structure_before_relaxing_made_from_the_r2scan_host": {"lattice_angstrom": [[11.216, -0.168, -0.146], [-0.168, 11.274, -0.493], [-0.139, -0.49, 11.715]], "positions_angstrom": {"Hf1": [1.93, 1.25, 8.39], "Hf2": [2.91, 9.06, 1.54], "Hf3": [10.09, 8.39, 4.92], "Hf4": [0.16, 4.84, 1.02], "Hf5": [9.53, 5.81, 10.0], "Hf6": [2.87, 10.13, 9.76], "Hf7": [3.73, 6.86, 9.02], "Hf8": [10.75, 9.46, 1.72], "Hf9": [5.75, 0.67, 1.84], "Hf10": [1.45, 8.65, 7.02], "Hf11": [9.83, 2.53, 3.53], "Hf12": [9.43, 9.12, 8.58], "Hf13": [6.83, 5.53, 8.17], "Hf14": [1.08, 7.36, 10.75], "Hf15": [6.08, 7.21, 0.32], "Hf16": [0.97, 0.13, 5.03], "Hf17": [6.47, 8.53, 9.3], "O18": [9.74, 5.62, 2.14], "O19": [7.27, 0.01, 6.18], "O20": [1.06, 9.47, 5.3], "O21": [1.35, 10.7, 2.19], "O22": [5.61, 6.73, 10.04], "O23": [9.31, 8.12, 2.23], "O24": [11.22, 6.27, -0.28], "O25": [7.49, 9.39, 7.6], "O26": [4.58, 8.04, 1.12], "O27": [2.6, 1.83, 1.89], "O28": [9.45, 2.21, 8.17], "O29": [4.78, 4.81, 3.42], "O30": [7.71, 4.03, 3.76], "O31": [6.89, 4.81, 6.34], "O32": [3.09, 2.79, 7.92], "O33": [0.94, 1.02, 6.74], "O34": [7.64, 3.45, 0.33], "O35": [2.51, 5.75, 4.5], "O36": [10.19, -0.3, 8.95], "O37": [7.93, 9.89, 9.94], "O38": [8.47, 1.25, 4.09], "O39": [7.17, 4.47, 9.86], "O40": [9.7, 3.88, 11.03], "O41": [3.83, 0.64, 9.33], "O42": [7.16, 6.43, 2.04], "O43": [5.62, 9.14, 5.75], "O44": [0.48, 1.97, 9.48], "O45": [6.55, 2.37, 5.43], "O46": [9.89, 2.95, 1.48], "O47": [4.76, 4.96, 8.35], "O48": [11.25, 4.01, 7.08], "O49": [0.69, 6.78, 6.68], "O50": [2.0, 0.77, -0.49], "O51": [8.05, 7.11, 8.97], "O52": [5.71, 2.35, 10.27], "O53": [11.26, 1.35, 3.76], "O54": [1.95, -0.84, 8.53], "O55": [7.51, 0.28, 1.08], "O56": [3.42, 7.96, 6.87], "O57": [9.55, 10.2, 0.39], "O58": [0.28, 7.05, 3.86], "O59": [8.51, 6.8, -0.02], "O60": [8.97, 4.82, 8.13], "O61": [2.76, 0.8, 4.42], "O62": [4.92, 6.66, 5.15], "O63": [4.0, 4.26, 5.93], "O64": [10.4, 7.92, 9.88], "O65": [4.52, 8.95, 9.31], "O66": [2.79, 6.28, 10.58], "O67": [2.41, 8.95, 11.32], "O68": [0.91, 8.43, 1.08], "O69": [9.02, 3.35, 5.86], "O70": [3.8, 10.9, 1.83], "O71": [0.2, 5.91, 9.16], "O72": [5.77, 7.29, 7.58], "O73": [6.1, 0.27, 3.76], "O74": [1.98, 8.13, 9.0], "O75": [10.45, 9.96, 3.64], "O76": [1.57, 5.7, 2.08], "O77": [9.32, 1.36, 10.7], "O78": [4.89, 0.57, -0.14], "O79": [2.42, 5.34, 7.86], "O80": [9.3, 6.49, 4.73], "O81": [10.82, 4.25, 3.93], "O82": [3.54, 2.85, -0.38], "O83": [6.97, 9.04, -0.13], "O84": [8.25, 8.99, 5.14], "O85": [5.72, 2.57, 1.97], "O86": [-0.79, 8.85, 7.06], "O87": [5.74, 5.06, 0.31], "O88": [2.63, 7.98, 3.17], "O89": [1.11, 3.29, 0.37], "Si90": [7.08, 0.92, 4.85], "Si91": [2.23, 2.15, 0.32], "Si92": [10.29, 5.73, 3.76], "Si93": [9.19, 3.06, 0.0], "Si94": [7.47, 3.69, 5.36], "Si95": [4.91, 7.8, 6.26], "Si96": [8.21, -0.95, 0.35], "Si97": [8.7, 6.79, 1.59], "Si98": [3.6, 4.21, 7.48], "Si99": [6.42, 3.61, 10.97], "Si100": [4.05, 5.35, 4.75], "Si101": [7.13, 9.71, 6.02], "Si102": [10.17, 1.27, 9.29], "Si103": [1.81, 6.64, 3.36], "Si104": [4.61, 1.87, -1.09], "Si105": [2.7, 0.56, 2.85], "Si106": [0.77, 5.55, 7.69], "Si107": [9.69, 3.58, 7.34], "Re108": [6.29, 4.38, 2.33]}}, "gap_in_hse06_ev": 6.01, "gap_in_r2scan_ev": 4.84, "levels": [{"charges": "+3/+2", "above_valence_edge_in_hse06_ev": 0.24, "below_conduction_edge_in_hse06_ev": 5.76, "above_valence_edge_in_r2scan_ev": -0.27}, {"charges": "+2/+1", "above_valence_edge_in_hse06_ev": 1.25, "below_conduction_edge_in_hse06_ev": 4.76, "above_valence_edge_in_r2scan_ev": 0.62}, {"charges": "+1/0", "above_valence_edge_in_hse06_ev": 2.11, "below_conduction_edge_in_hse06_ev": 3.9, "above_valence_edge_in_r2scan_ev": 1.5}, {"charges": "0/−1", "above_valence_edge_in_hse06_ev": 4.38, "below_conduction_edge_in_hse06_ev": 1.63, "above_valence_edge_in_r2scan_ev": 3.64}], "vertical_levels": [{"from_charge": "+3", "to_charge": "+2", "above_valence_edge_in_hse06_ev": 1.56, "below_conduction_edge_in_hse06_ev": 4.45}, {"from_charge": "+2", "to_charge": "+3", "above_valence_edge_in_hse06_ev": -0.9, "below_conduction_edge_in_hse06_ev": 6.91, "notes_on_hse06": ["Here it lies within the valence band."]}, {"from_charge": "+2", "to_charge": "+1", "above_valence_edge_in_hse06_ev": 2.58, "below_conduction_edge_in_hse06_ev": 3.43}, {"from_charge": "+1", "to_charge": "+2", "above_valence_edge_in_hse06_ev": -0.01, "below_conduction_edge_in_hse06_ev": 6.01, "notes_on_hse06": ["Here it lies within the valence band."]}, {"from_charge": "+1", "to_charge": "0", "above_valence_edge_in_hse06_ev": 3.35, "below_conduction_edge_in_hse06_ev": 2.66}, {"from_charge": "0", "to_charge": "+1", "above_valence_edge_in_hse06_ev": 1.0, "below_conduction_edge_in_hse06_ev": 5.01}, {"from_charge": "0", "to_charge": "−1", "above_valence_edge_in_hse06_ev": 5.38, "below_conduction_edge_in_hse06_ev": 0.63}, {"from_charge": "−1", "to_charge": "0", "above_valence_edge_in_hse06_ev": 3.35, "below_conduction_edge_in_hse06_ev": 2.66}], "u_by_charge_in_hse06_ev": {"+2": 1.01, "+1": 0.85, "0": 2.27}, "states_in_hse06": [{"charge": "+3", "unpaired_electrons": 0, "lowest_of_the_charges_tried_at_fermi_levels": "below 0.24 eV", "formation_energy_in_r2scan_ev": 6.2, "correction_included_in_hse06_ev": 1.55, "bonds_of_the_added_Re": "O at 1.71, O at 1.72, O at 1.77, O at 1.89, O at 1.95 Å", "other_minima": [{"uncorrected_energy_over_this_in_hse06_ev": 0.12, "unpaired_electrons": 2, "carriers": "some trapped elsewhere in the film"}], "unpaired_electrons_tried_in_either_method": [0, 2], "starts": {"HSE06": 2, "r²SCAN": 15}, "largest_force_ev_per_angstrom": 0.02, "relaxed_positions_of_atoms_that_moved_over_0.15_angstrom": {"Hf1": [1.98, 1.24, 8.18], "Hf2": [3.08, 8.94, 1.48], "Hf3": [9.79, 8.07, 4.82], "Hf4": [0.08, 4.75, 0.93], "Hf8": [10.92, 9.59, 1.88], "Hf9": [5.89, 0.75, 1.75], "Hf11": [10.11, 2.05, 3.18], "Hf13": [6.76, 5.64, 8.29], "Hf15": [6.26, 7.21, 0.16], "Hf16": [1.31, -0.12, 5.02], "Hf17": [6.44, 8.68, 9.25], "O18": [9.8, 5.45, 2.16], "O19": [7.36, -0.03, 6.01], "O20": [1.94, 9.62, 5.41], "O21": [1.75, 10.48, 2.27], "O22": [5.52, 6.86, 10.01], "O23": [9.39, 8.03, 2.53], "O26": [4.81, 7.89, 1.16], "O27": [2.86, 1.74, 1.9], "O29": [4.85, 4.96, 3.37], "O30": [7.38, 4.29, 3.93], "O31": [6.79, 4.94, 6.44], "O33": [0.99, 1.05, 6.51], "O34": [7.54, 3.0, -0.12], "O35": [2.53, 5.56, 4.36], "O36": [10.25, -0.35, 8.77], "O38": [8.53, 1.49, 4.11], "O39": [7.07, 4.79, 10.16], "O42": [7.27, 6.21, 2.32], "O43": [5.49, 9.27, 5.83], "O44": [0.6, 1.88, 9.38], "O45": [6.58, 2.43, 5.57], "O46": [9.64, 2.81, 1.39], "O50": [2.01, 0.62, -0.31], "O52": [5.32, 2.83, 10.12], "O53": [11.17, 0.46, 3.21], "O55": [7.6, 0.16, 1.13], "O56": [3.4, 7.82, 7.0], "O57": [9.56, 9.99, 0.52], "O58": [0.31, 6.71, 3.93], "O59": [8.47, 6.86, 0.22], "O60": [8.87, 4.8, 8.3], "O61": [2.96, 0.84, 4.37], "O65": [4.51, 9.11, 9.28], "O67": [2.55, 8.84, 11.3], "O69": [8.96, 3.49, 6.0], "O70": [4.1, 10.82, 1.73], "O73": [6.12, 0.66, 3.7], "O75": [10.89, 9.48, 3.91], "O76": [1.52, 5.53, 1.97], "O77": [9.54, 1.21, 10.65], "O78": [5.13, 1.16, -0.04], "O80": [9.3, 6.08, 4.71], "O81": [10.81, 3.83, 3.81], "O82": [3.24, 2.95, -0.42], "O84": [8.02, 8.78, 5.07], "O85": [6.12, 2.94, 2.17], "O86": [-0.79, 8.81, 6.84], "O87": [6.0, 4.94, 0.66], "O88": [2.64, 7.77, 3.02], "O89": [0.9, 2.99, 0.66], "Si90": [7.14, 1.07, 4.85], "Si91": [2.17, 2.05, 0.42], "Si92": [10.38, 5.37, 3.79], "Si93": [9.15, 2.9, -0.17], "Si94": [7.44, 3.77, 5.61], "Si97": [8.83, 6.74, 1.78], "Si100": [4.01, 5.47, 4.86], "Si102": [10.29, 1.19, 9.2], "Si103": [1.79, 6.47, 3.24], "Si104": [4.44, 2.14, -1.13], "Si105": [3.0, 0.45, 2.84], "Re108": [6.32, 4.6, 2.56]}}, {"charge": "+2", "unpaired_electrons": 1, "carriers": "on or beside the defect", "lowest_of_the_charges_tried_at_fermi_levels": "above 0.24 eV and below 1.25 eV", "formation_energy_in_r2scan_ev": 5.93, "correction_included_in_hse06_ev": 0.67, "bonds_of_the_added_Re": "O at 1.72, O at 1.79, O at 1.83, O at 1.92, O at 2.08 Å", "atoms_with_most_spin": [{"atom": "Re108", "spin": 0.69}, {"atom": "O29", "spin": 0.13, "from_the_added_atom_angstrom": 1.8, "bonds": "Si at 1.69, Re at 1.79 Å"}, {"atom": "O30", "spin": 0.11, "from_the_added_atom_angstrom": 1.8, "bonds": "Si at 1.68, Re at 1.83 Å"}], "other_minima": [{"uncorrected_energy_over_this_in_hse06_ev": 0.13, "unpaired_electrons": 1}], "unpaired_electrons_tried_in_either_method": [1, 3], "starts": {"HSE06": 2, "r²SCAN": 15}, "largest_force_ev_per_angstrom": 0.024, "relaxed_positions_of_atoms_that_moved_over_0.15_angstrom": {"Hf1": [1.96, 1.24, 8.21], "Hf2": [3.04, 8.96, 1.49], "Hf3": [9.8, 8.07, 4.83], "Hf8": [10.9, 9.57, 1.88], "Hf9": [5.86, 0.75, 1.76], "Hf11": [10.07, 2.07, 3.21], "Hf13": [6.77, 5.62, 8.29], "Hf15": [6.22, 7.19, 0.23], "Hf16": [1.27, -0.1, 5.03], "O18": [9.82, 5.46, 2.15], "O19": [7.36, -0.06, 6.02], "O20": [1.92, 9.64, 5.4], "O21": [1.71, 10.51, 2.26], "O23": [9.39, 8.01, 2.5], "O26": [4.78, 7.95, 1.18], "O27": [2.84, 1.76, 1.87], "O29": [4.84, 4.97, 3.34], "O30": [7.35, 4.24, 3.96], "O31": [6.78, 4.9, 6.48], "O33": [0.97, 1.06, 6.54], "O34": [7.56, 3.14, 0.02], "O35": [2.57, 5.59, 4.41], "O36": [10.21, -0.34, 8.78], "O38": [8.51, 1.45, 4.11], "O39": [7.13, 4.72, 10.09], "O42": [7.29, 6.18, 2.21], "O43": [5.49, 9.24, 5.83], "O44": [0.56, 1.89, 9.39], "O45": [6.58, 2.39, 5.61], "O46": [9.73, 2.81, 1.37], "O50": [2.02, 0.64, -0.36], "O52": [5.44, 2.71, 10.08], "O53": [11.16, 0.5, 3.25], "O56": [3.4, 7.83, 6.99], "O57": [9.55, 10.02, 0.53], "O58": [0.31, 6.71, 3.94], "O59": [8.5, 6.86, 0.17], "O61": [2.91, 0.87, 4.36], "O69": [8.93, 3.5, 5.97], "O70": [4.06, 10.84, 1.74], "O73": [6.11, 0.62, 3.71], "O75": [10.86, 9.49, 3.91], "O76": [1.54, 5.53, 2.01], "O77": [9.45, 1.26, 10.62], "O78": [5.13, 1.04, -0.09], "O80": [9.3, 6.09, 4.7], "O81": [10.81, 3.84, 3.82], "O82": [3.34, 2.92, -0.45], "O84": [8.02, 8.76, 5.09], "O85": [6.04, 2.89, 2.1], "O86": [-0.8, 8.83, 6.85], "O87": [5.83, 5.01, 0.51], "O88": [2.61, 7.8, 3.03], "O89": [0.97, 3.05, 0.55], "Si92": [10.38, 5.37, 3.78], "Si93": [9.15, 2.95, -0.15], "Si94": [7.4, 3.77, 5.57], "Si97": [8.84, 6.72, 1.74], "Si103": [1.81, 6.46, 3.28], "Si104": [4.51, 2.07, -1.17], "Si105": [2.96, 0.48, 2.83], "Re108": [6.34, 4.54, 2.47]}}, {"charge": "+1", "unpaired_electrons": 2, "carriers": "on or beside the defect", "lowest_of_the_charges_tried_at_fermi_levels": "above 1.25 eV and below 2.11 eV", "formation_energy_in_r2scan_ev": 6.55, "correction_included_in_hse06_ev": 0.12, "bonds_of_the_added_Re": "O at 1.80, O at 1.86, O at 1.89, O at 2.08, O at 2.10, O at 2.37 Å", "atoms_with_most_spin": [{"atom": "Re108", "spin": 1.42}, {"atom": "O29", "spin": 0.21, "from_the_added_atom_angstrom": 1.9, "bonds": "Si at 1.63, Re at 1.86 Å"}], "unpaired_electrons_tried_in_either_method": [0, 2], "starts": {"HSE06": 1, "r²SCAN": 12}, "largest_force_ev_per_angstrom": 0.043, "relaxed_positions_of_atoms_that_moved_over_0.15_angstrom": {"Hf3": [9.79, 8.23, 4.85], "Hf11": [9.96, 2.34, 3.44], "Hf16": [1.14, 0.05, 5.1], "O20": [1.68, 9.61, 5.35], "O23": [9.34, 8.02, 2.43], "O29": [5.08, 4.81, 3.45], "O35": [2.69, 5.62, 4.34], "O42": [7.21, 6.28, 2.08], "O43": [5.47, 9.21, 5.88], "O53": [11.26, 1.05, 3.62], "O56": [3.4, 7.82, 6.96], "O57": [9.52, 10.11, 0.54], "O58": [0.36, 6.86, 3.92], "O75": [10.66, 9.72, 3.82], "O80": [9.31, 6.26, 4.7], "O81": [10.87, 4.06, 3.9], "O84": [8.0, 8.86, 5.1], "O86": [-0.82, 8.89, 6.88], "Si92": [10.39, 5.56, 3.77], "Si100": [4.21, 5.34, 4.73], "Re108": [6.43, 4.33, 2.27]}}, {"charge": "0", "unpaired_electrons": 3, "carriers": "on or beside the defect", "lowest_of_the_charges_tried_at_fermi_levels": "above 2.11 eV and below 4.38 eV", "formation_energy_in_r2scan_ev": 8.05, "bonds_of_the_added_Re": "O at 1.90, O at 1.90, O at 2.01, O at 2.12, O at 2.16, O at 2.31 Å", "atoms_with_most_spin": [{"atom": "Re108", "spin": 2.22}, {"atom": "O29", "spin": 0.2, "from_the_added_atom_angstrom": 1.9, "bonds": "Si at 1.60, Re at 1.90 Å"}, {"atom": "O85", "spin": 0.18, "from_the_added_atom_angstrom": 1.9, "bonds": "Re at 1.90, Hf at 1.90 Å"}, {"atom": "O30", "spin": 0.12, "from_the_added_atom_angstrom": 2.0, "bonds": "Si at 1.65, Re at 2.01, Hf at 2.56 Å"}], "unpaired_electrons_tried_in_either_method": [1, 3], "starts": {"HSE06": 1, "r²SCAN": 10}, "largest_force_ev_per_angstrom": 0.009, "relaxed_positions_of_atoms_that_moved_over_0.15_angstrom": {"O29": [5.05, 4.83, 3.4], "O35": [2.67, 5.67, 4.34], "Si100": [4.21, 5.33, 4.66], "Re108": [6.45, 4.36, 2.21]}}, {"charge": "−1", "unpaired_electrons": 2, "carriers": "on or beside the defect", "lowest_of_the_charges_tried_at_fermi_levels": "above 4.38 eV", "formation_energy_in_r2scan_ev": 11.69, "correction_included_in_hse06_ev": 0.27, "bonds_of_the_added_Re": "O at 1.93, O at 1.98, O at 2.11, O at 2.19, O at 2.20, O at 2.28 Å", "atoms_with_most_spin": [{"atom": "Re108", "spin": 1.55}, {"atom": "O85", "spin": 0.12, "from_the_added_atom_angstrom": 1.9, "bonds": "Hf at 1.87, Re at 1.93 Å"}], "other_minima": [{"uncorrected_energy_over_this_in_hse06_ev": 0.15, "unpaired_electrons": 4}], "unpaired_electrons_tried_in_either_method": [0, 2, 4], "starts": {"HSE06": 2, "r²SCAN": 15}, "largest_force_ev_per_angstrom": 0.02, "relaxed_positions_of_atoms_that_moved_over_0.15_angstrom": {"O29": [5.2, 4.69, 3.57], "O35": [2.72, 5.63, 4.31], "Si100": [4.26, 5.27, 4.68], "Re108": [6.51, 4.33, 2.13]}}]}